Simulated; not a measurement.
{"formula": "PbRe2O8", "space_group": "P31m", "property": "effective masses", "method": {"name": "r²SCAN without spin–orbit coupling or phonons, as the bare bands' conductivity masses, averaged over each edge's carriers at 300 K", "program": "The DFT code and BoltzTraP2 26.3.1"}, "notes": ["A carrier's mass is the harmonic mean over directions.", "The distance to the next band is the least at one k-point, among the states within 0.1 eV of the edge.", "Spin–orbit coupling on its heavy atoms can change the masses markedly.", "The remaining notes are on the crystal's structure and ground state.", "The gap in r²SCAN is typically 20 to 30% too narrow, by our tests.", "With spin–orbit coupling a gap in r²SCAN is usually too narrow, so it needn't be nearer the real one than the gap without."], "caution": "Some of these results are doubtful; see the notes after them.", "values": {"electron_mass_mₑ": 8.0, "electron_masses_by_direction_mₑ": {"in the ab plane": 12, "along c": 4.8}, "electron_density_of_states_mass_mₑ": 9.9, "effective_density_of_conduction_states_at_300_K_per_cm3": 7.9e+20, "conduction_bottom_at": "L", "distance_to_the_next_conduction_band_eV": 0.0, "hole_mass_mₑ": 3.8, "hole_masses_by_direction_mₑ": {"in the ab plane": 9.9, "along c": 1.7}, "hole_density_of_states_mass_mₑ": 5.8, "effective_density_of_valence_states_at_300_K_per_cm3": 3.5e+20, "valence_top_at": "L", "distance_to_the_next_valence_band_eV": 0.01}, "structure": {"cell": {"a": 11.362, "c": 4.65}, "sites": [["Pb", "1a", 0, 0, 0], ["Pb", "2b", "1/3", "2/3", 0.4539], ["Re", "3c", 0.2882, 0, 0.4886], ["Re", "3c", 0.6206, 0, 0.9864], ["O", "3c", 0.1426, 0, 0.6037], ["O", "3c", 0.2864, 0, 0.1209], ["O", "3c", 0.6154, 0, 0.6188], ["O", "3c", 0.7669, 0, 0.0894], ["O", "6d", 0.1446, 0.4335, 0.6031], ["O", "6d", 0.1473, 0.6235, 0.1018]], "relaxed_in": "r²SCAN", "starting_structure": "a calculated one from the Materials Project"}, "ground_state": {"method": "r²SCAN", "program": "dft", "energy_above_hull_meV_per_atom": 0, "magnetic_order": "none"}, "notes_on_the_results": {"notes": ["The remaining notes are on the crystal's structure and ground state.", "The ground state's band edges weren't searched for again with spin–orbit coupling, so its gap with that may be too wide."], "on_the_method": {"known_error": "We have no test on bands as narrow as its electrons' and holes', whose masses depend strongly on the functional, and whose real carriers often hop as small polarons."}}, "run_times": {"this_property": ["r²SCAN single point with band energies, 5 runs (33 atoms, 20 k-points): from 15 s (bands at 18 k-points) to 2.7 min (bands at 320 k-points) on 16 vCPUs (AMD EPYC), summing to 5.9 min.", "BoltzTraP2, band interpolation and Boltzmann transport (33 atoms, 22 bands, 147 irreducible k-points): 7 s on 4 vCPUs (AMD EPYC).", "Together these used 95 vCPU-minutes."]}}